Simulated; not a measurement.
{"formula": "Rb2(H3PO4)(SeO4)", "space_group": "Pc", "property": "spin–orbit splittings at the band edges", "method": {"name": "r²SCAN with spin–orbit coupling", "program": "dft", "known_error": "In our tests on 11 semiconductors with no atom heavier than tellurium, r²SCAN's split-off energies were typically 5% under the measured ones (in Carrier and Wei, arXiv:cond-mat/0403409), while its gaps are usually too narrow, and its spin splittings have had only one test against measurement (Sakano et al., arXiv:1205.3005)."}, "notes": ["The bands, and so the gap, were made self-consistent with spin–orbit coupling, with no atom moved.", "Coordinates of k are in the reciprocal axes of the conventional cell.", "The remaining notes are on the crystal's structure and ground state.", "The gap in r²SCAN is typically 20 to 30% too narrow, by our tests."], "caution": "The crystal's structure or ground state is in some doubt; see the notes after the results.", "structure": {"cell": {"a": 7.478, "b": 7.7, "c": 9.683, "beta": 128.17}, "sites": [["Rb", "2a", 0, 0.0689, 0], ["Rb", "2a", 0.2165, 0.4373, 0.436], ["H", "2a", 0.5089, 0.3417, 0.8344], ["H", "2a", 0.6421, 0.2626, 0.2519], ["H", "2a", 0.7306, 0.2267, 0.6061], ["P", "2a", 0.762, 0.4449, 0.4727], ["Se", "2a", 0.469, 0.0626, 0.9695], ["O", "2a", 0.2641, 0.0791, 0.3829], ["O", "2a", 0.4327, 0.2181, 0.0687], ["O", "2a", 0.4662, 0.1527, 0.8125], ["O", "2a", 0.5202, 0.4756, 0.8333], ["O", "2a", 0.7202, 0.0285, 0.6138], ["O", "2a", 0.7846, 0.2935, 0.3761], ["O", "2a", 0.7589, 0.3571, 0.618], ["O", "2a", 0.9509, 0.4282, 0.0537]], "relaxed_in": "r²SCAN", "starting_structure": "a calculated one from the Materials Project"}, "values": {"r²SCAN_gap_without_the_coupling_eV": 5.13, "r²SCAN_gap_with_the_coupling_eV": 5.14, "valence_top_at": "zone-boundary point k = (0.5, 0, 0)", "conduction_bottom_at": "Γ", "valence_spin_splitting_meV": 0, "valence_spin_splitting_coefficient_α_eV_Å": "under 0.05", "conduction_spin_splitting_meV": 0, "conduction_spin_splitting_coefficient_α_eV_Å": "under 0.05"}, "ground_state": {"method": "r²SCAN", "program": "dft", "energy_above_hull_meV_per_atom": 0, "magnetic_order": "none"}, "notes_on_the_results": {"notes": ["Without the coupling, neither edge is a threefold level that lies clear of the other bands, so no split-off energy is given.", "Spins at the valence edge: the band's two branches lie within 1 meV of each other. Near the zone-boundary point k = (0.5, 0, 0) they have no splitting that is linear in k, or one with a coefficient under 0.05 eV Å.", "Spins at the conduction edge: the band's two branches lie within 1 meV of each other. Near Γ they have no splitting that is linear in k, or one with a coefficient under 0.05 eV Å.", "The remaining notes are on the crystal's structure and ground state.", "Learned potentials relaxed some other structures of this formula and put them higher, and DFT didn't calculate them, so one may still be lower."]}, "run_times": {"this_property": ["r²SCAN+SOC single point with band energies (30 atoms, 3×3×3 k-mesh, with a search for the band edges over many further k-points): 3.0 min on 16 vCPUs (AMD EPYC)."]}}